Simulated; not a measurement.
{"formula": "Cu2CdSnTe3S", "space_group": "Cm", "property": "surface energy and band edges", "of": {"face": "(0 1 0)", "terminations": ["Cu, with 2 Te at 0.22 Å beneath it as cut", "CdSnTeS, with Cu at 1.92 Å beneath it as cut"]}, "method": {"name": "r²SCAN+rVV10 on a slab, with HSE06 for the band edges that are marked so", "program": "dft", "known_error": "In our tests on ten faces, ionisation energies were on average 0.4 eV off in HSE06 and 0.8 in r²SCAN, and up to 1.1 and 1.7 too low (MgO), and seven faces' affinities 0.3 and 0.4 eV off on average, and up to 0.9 and 1.2; the surface energy is untested."}, "notes": ["The band edges given are the crystal's own.", "The surface stress is rough: in our test on one face of a metal, it went from 0.8 to 1.9 N/m with the mesh and the thickness.", "The cut breaks 2.0 Cd–Te (2.81 Å), 2.0 Cu–S (2.28 Å), 2.0 Cu–Te (2.62 Å) and 2.0 Sn–Te (2.77 Å) bonds per nm², for the two new faces together.", "The slab's two sides differ, so its energy and stress are their means, and any pair of numbers is in the order of the terminations.", "The slab is bare and stoichiometric. A learned potential (PET-OMat) chose its cut and starting positions, from which r²SCAN+rVV10 relaxed it, with its middle held. A reconstruction may have been missed.", "The remaining notes are on the crystal's structure and ground state.", "The ground state's two gaps alone don't show whether spin–orbit coupling has inverted the bands.", "r²SCAN+rVV10 puts Cu's and Ag's filled d levels too high, so such a compound's gap is typically 0.6 to 1.1 eV too narrow, and can close."], "caution": "Some of these results are doubtful; see the notes after them.", "structure": {"cell": {"a": 8.544, "b": 8.569, "c": 7.3, "beta": 125.2}, "sites": [["Cu", "4b", 0, 0.2241, 0], ["Cd", "2a", 0.4687, 0, 0.4588], ["Sn", "2a", 0.0053, 0, 0.4693], ["Te", "2a", 0.6062, 0, 0.1873], ["Te", "4b", 0.1336, 0.25, 0.763], ["S", "2a", 0.101, 0, 0.2046]], "relaxed_in": "r²SCAN+rVV10", "starting_structure": "a calculated one from the Open Quantum Materials Database", "slab": {"atoms": 40, "thickness_A": 21.4, "surface_cell": {"a": 7.3, "b": 7.37, "gamma": 108.8}}}, "values": {"mean_surface_energy_J_per_m2": 0.51, "ionisation_energy_eV": [5.28, 5.0], "electron_affinity_eV": [5.1, 4.82], "ionisation_energy_hse06_eV": [5.68, 5.23], "electron_affinity_hse06_eV": [4.95, 4.5], "work_function_eV": [5.36, 5.08], "mean_tensile_surface_stress_averaged_over_directions_N_per_m": 0.8, "outer_atoms_move_out_from_slab_middle_A": [{"Cu": -0.77}, {"Te": 0.05, "Cd": -0.48, "S": -0.12, "Sn": 0.38}]}, "ground_state": {"method": "r²SCAN+rVV10", "program": "dft", "energy_above_hull_meV_per_atom": 32, "magnetic_order": "none"}, "notes_on_the_results": {"notes": ["The slab has no gap, because its faces have states of their own or charge passes between them. Moments or a larger reconstruction could open a gap and lower the energy.", "HSE06 was run on a mesh that is coarse for a slab with no gap, so its band edges are less sure.", "The values leave out spin–orbit coupling, which takes the crystal's gap from 0.18 to 0.10 eV, and can move both band edges. If it inverts the bands, the real face may have states that cross the gap.", "Another cut of this face gives 0.57 J/m²."]}, "run_times": {"this_property": ["The learned potential PET-OMat, first guess at the structure, which DFT may not use (8 atoms): 13 s on 4 vCPUs (Intel Xeon).", "The learned potential PET-OMat, screening and relaxations of candidate slabs, 4 runs (at most 128 atoms): from 40 s (1 face) to 4.4 min (13 faces) on 16 vCPUs, summing to 7.7 min.", "r²SCAN+rVV10 single point, 29 runs: from 19 s (24 atoms, 9 k-points, cell with vacuum) to 6.4 min (64 atoms, 40 k-points, cell with vacuum) on 16 vCPUs, summing to 55 min.", "r²SCAN+rVV10 single point, 5 runs: from 19 s (8 atoms, 128 k-points) to 80 s (8 atoms, 150 k-points) on 4 vCPUs, summing to 4.2 min.", "r²SCAN+rVV10 single point (40 atoms, 16 k-points, cell with vacuum): 5 s on one H100 GPU.", "r²SCAN+rVV10 relaxation in a fixed cell, 11 runs (cell with vacuum): from 48 s (24 atoms, 12 k-points, 6 steps) to 3.4 min (64 atoms, 8 k-points, 7 steps) on 16 vCPUs (AMD EPYC), summing to 21 min.", "HSE06 single point with band energies, 2 runs (8 atoms, 75 k-points): 33 s (bands at 3 k-points) and 54 s (bands at 5 k-points) on 16 vCPUs.", "HSE06 single point, 4 runs: from 97 s (8 atoms, 75 k-points) to 20 min (24 atoms, 9 k-points, cell with vacuum) on 16 vCPUs, summing to 44 min.", "HSE06 single point, 2 runs (48 atoms, 6 k-points, cell with vacuum): 42 to 50 min each on 32 vCPUs (AMD EPYC).", "r²SCAN+rVV10 single point with band energies, 2 runs (8 atoms, bands at 1 k-point): 21 s (100 k-points) and 24 s (75 k-points) on 4 vCPUs (Intel Xeon).", "r²SCAN+rVV10 single point with band energies, 4 runs (cell with vacuum): from 81 s (32 atoms, 20 k-points, bands at 20 k-points) to 4.2 min (64 atoms, 12 k-points, bands at 17 k-points) on 16 vCPUs (AMD EPYC), summing to 11 min.", "Together these used 86 vCPU-hours and 5 s of an H100.", "These runs were for 7 cuts of its faces together."]}}